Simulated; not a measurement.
{"formula": "Y5W2O12", "space_group": "C2/m", "property": "surface energy and band edges", "of": {"face": "(1 1 -1)", "termination": "Y, with 2 O at 0.16 Å beneath it as cut"}, "method": {"name": "r²SCAN+U (U = 3 eV on W) on a slab, with HSE06 for the band edges that are marked so", "program": "dft"}, "notes": ["The cut breaks 10.7 Y–O (2.28 to 2.31 Å), 3.6 W–O (1.99 Å) and 1.8 W–W (2.49 Å) bonds per nm², for the two new faces together.", "With a U, the d or f electrons at a face may have several states, and no other was sought.", "The slab is bare and stoichiometric. A learned potential (PET-OMat) chose its cut and starting positions, from which r²SCAN+U relaxed it, with its middle held.", "The values leave out spin–orbit coupling.", "The remaining notes are on the crystal's structure and ground state.", "A U works against bonds between atoms of Mo or W, and favours moments in their place. There are such bonds in this crystal, whose energy above the hull may therefore be much too high, unless the competing phases have them too.", "r²SCAN+U can choose the wrong magnetic order, or give one to a crystal that really has none."], "caution": "Some of these results are doubtful; see the notes after them.", "values": {"surface_energy_J_per_m2": null, "ionisation_energy_eV": null, "electron_affinity_eV": null}, "structure": {"cell": {"a": 12.304, "b": 5.716, "c": 7.526, "beta": 108.02}, "sites": [["Y", "2a", 0, 0, 0], ["Y", "4i", 0.3047, 0, 0.139], ["Y", "4i", 0.3136, 0, 0.6773], ["W", "4h", 0, 0.2175, 0.5], ["O", "4i", 0.0009, 0, 0.294], ["O", "4i", 0.4996, 0, 0.3196], ["O", "8j", 0.1549, 0.2523, 0.0749], ["O", "8j", 0.1637, 0.2563, 0.5832]], "relaxed_in": "r²SCAN+U (U = 3 eV on W)", "starting_structure": "a calculated one from the Alexandria database", "slab": {"atoms": 95, "thickness_A": 22.4, "surface_cell": {"a": 6.78, "b": 8.6, "gamma": 74.7}}}, "ground_state": {"method": "r²SCAN+U", "program": "dft", "energy_above_hull_meV_per_atom": 26, "magnetic_order": "ferromagnetic", "kind_of_order_is_decided_in_this_method": false}, "notes_on_the_results": {"notes": ["The slab, or the cell that it's set against, may not have kept the crystal's state of spins and orbitals, since the slab has under a quarter of that cell's gap. So its figures are unreliable, and none is given as a value.", "The remaining notes are on the crystal's structure and ground state.", "The lowest calculated mixture of competing phases rests on the fitted energy of W, with which that metal's compounds are usually off by 0.1 eV for each of its atoms, and seldom by over 0.3. Alloys and other metal-rich compounds of W are left out in r²SCAN+U, and one of them might lower the mixture.", "The magnetic order is undecided, since the lowest states are too close to rank with confidence.", "Where a spin is spread over several atoms, as here, the gap in r²SCAN+U was mostly from a tenth to nearly all of HSE06's in our tests."], "on_the_method": {"known_error": "None applies, since it gives no value."}}, "run_times": {"this_property": ["The learned potential PET-OMat, first guess at the structure, which DFT may not use (19 atoms): 14 s on 4 vCPUs (AMD EPYC).", "The learned potential PET-OMat, screening and relaxations of candidate slabs, 3 runs (at most 96 atoms): from 62 s (1 face) to 9.8 min (14 faces) on 16 vCPUs (AMD EPYC), summing to 15 min.", "r²SCAN+U relaxation in a fixed cell, 7 runs (spin-polarised, cell with vacuum): from 51 s (57 atoms, 6 k-points, 8 steps) to 9.0 min (95 atoms, 30 k-points, 9 steps) on 16 vCPUs, summing to 38 min.", "r²SCAN+U relaxation in a fixed cell (38 atoms, 9 k-points, spin-polarised, cell with vacuum, 7 steps): 5.5 min on 4 vCPUs (Intel Xeon 6975P-C).", "r²SCAN+U relaxation in a fixed cell (57 atoms, 30 k-points, spin-polarised, cell with vacuum, 2 steps): 7 s on one H100 GPU.", "r²SCAN+U single point, 4 runs (spin-polarised): from 6 s (76 atoms, 15 k-points, cell with vacuum) to 10 s (57 atoms, 56 k-points, cell with vacuum) on one H100 GPU, summing to 30 s.", "r²SCAN+U single point (19 atoms, 165 k-points, spin-polarised): 60 s on 4 vCPUs (AMD EPYC 9R45).", "r²SCAN+U single point, 11 runs (spin-polarised): from 7 s (19 atoms, 4×4×4 k-mesh) to 8.5 min (95 atoms, 56 k-points, cell with vacuum) on 16 vCPUs (AMD EPYC), summing to 34 min.", "r²SCAN+U single point with band energies (114 atoms, 15 k-points, bands at 17 k-points, spin-polarised, cell with vacuum): 5.4 min on 16 vCPUs (AMD EPYC).", "r²SCAN+U single point with band energies (19 atoms, 30 k-points, bands at 1 k-point, spin-polarised): 20 s on 4 vCPUs (AMD EPYC).", "HSE06 single point with band energies (19 atoms, 30 k-points, bands at 2 k-points, spin-polarised): 35 s on 16 vCPUs (AMD EPYC).", "HSE06 single point, 3 runs (spin-polarised, cell with vacuum): from 5.2 min (57 atoms, 9 k-points) to 12 min (76 atoms, 6 k-points) on 16 vCPUs (AMD EPYC), summing to 25 min.", "Together these used 32 vCPU-hours and 38 s of an H100.", "These runs were for 3 cuts of its faces together."]}}